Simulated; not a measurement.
{"formula": "Li2In2SiSe6", "space_group": "Cc", "property": "relaxed structure and ground state", "method": {"name": "revPBE+D3", "program": "dft", "in_general": "The crystal is relaxed with density functional theory in a plane-wave PAW code, using revPBE+D3, with spin. That is revPBE, a GGA functional, with the D3(BJ) correction for dispersion forces. DFT starts from a learned potential's guess (PET-MAD or PET-OMat) where that lies near the starting structure, and from the starting structure too where the guess goes far. A few collinear magnetic orders are tried wherever a moment survives, and the relaxation keeps the starting symmetry unless such an order lowers it. All this is at 0 K, for perfectly ordered crystals, without zero-point energy, spin–orbit coupling or a Hubbard U."}, "values": {"volume_Å3_per_atom": 23.74, "density_g_per_cm3": 4.74, "formation_energy_eV_per_atom": -0.743, "band_gap_eV": 1.51, "least_direct_gap_eV": 1.51, "magnetic_order": "none"}, "structure": {"cell": {"a": 12.503, "b": 7.144, "c": 12.493, "beta": 110.58}, "sites": [["Li", "4a", 0, 0.1052, 0], ["Li", "4a", 0.2174, 0.3201, 0.672], ["In", "4a", 0.0292, 0.393, 0.321], ["In", "4a", 0.3461, 0.0694, 0.0177], ["Si", "4a", 0.2805, 0.2334, 0.2573], ["Se", "4a", 0.0261, 0.2487, 0.511], ["Se", "4a", 0.1949, 0.2764, 0.0666], ["Se", "4a", 0.2071, 0.0282, 0.8041], ["Se", "4a", 0.243, 0.48, 0.3525], ["Se", "4a", 0.3989, 0.2507, 0.6271], ["Se", "4a", 0.4714, 0.2531, 0.2999]], "relaxed_in": "revPBE+D3", "starting_structure": "a measured one from the Crystallography Open Database", "before_relaxation": {"space_group": "Cc", "cell": {"a": 12.621, "b": 7.379, "c": 12.58, "beta": 109.7}, "sites": [["Li", "4a", 0, 0.099, 0], ["Li", "4a", 0.2094, 0.312, 0.6569], ["In", "4a", 0.0208, 0.4053, 0.3112], ["In", "4a", 0.3433, 0.0672, 0.0079], ["Si", "4a", 0.2745, 0.2318, 0.2524], ["Se", "4a", 0.0157, 0.2563, 0.4948], ["Se", "4a", 0.1995, 0.2632, 0.0634], ["Se", "4a", 0.2034, 0.0186, 0.8032], ["Se", "4a", 0.2287, 0.4793, 0.3331], ["Se", "4a", 0.3962, 0.2323, 0.6213], ["Se", "4a", 0.4631, 0.2473, 0.3029]]}}, "measured": ["Measured at an unlisted temperature: a = 12.621 Å, b = 7.379 Å, c = 12.580 Å and β = 109.70° (Yin et al., Inorganic Chemistry, 2012; COD 4329225). The relaxed volume is 5.3% smaller. In the measured cell, the relaxed fractional coordinates put every atom within 0.16 Å of its measured place."], "notes_on_the_results": {"notes": ["Relaxed Li₂In₂SiSe₆: space group Cc, 22 atoms in the primitive cell, 23.74 Å³ per atom, 4.74 g/cm³", "Neighbours: Li1 and Li2 have 5 Se (4 at 2.55 to 2.69 and 1 at 3.14 to 3.15 Å). In1 and In2 have 4 Se at 2.60 to 2.66 Å [InSe₄, with angles of 91 to 120°]. Si has 4 Se (1 at 2.25, 2 at 2.26 and 1 at 2.27 Å) [SiSe₄ tetrahedron, angles 103 to 119°]. Se1 has 2 Li at 2.55 and 2.58 Å and 2 In at 2.60 and 2.62 Å. Se2 and Se4 have 1 Si at 2.26 to 2.27 Å, 2 Li (1 at 2.59 and 1 at 3.14 to 3.15 Å) and 1 In at 2.64 Å. Se3 and Se6 have 1 Si at 2.25 to 2.26 Å, 1 In at 2.64 to 2.66 Å and 1 Li at 2.60 to 2.69 Å. Se5 has 2 Li at 2.57 Å and 2 In at 2.61 and 2.63 Å. The shortest Li–Si distance is 3.37 Å, In–Si 3.57 Å, Li–In 3.88 Å and In–In 3.89 Å.", "DFT ends in this structure both from the starting structure and from a learned potential's guess.", "Formation energy: −0.743 eV per atom, from bcc Li (space group Im-3m), fcc In (space group Fm-3m, not its usual form), Si (space group Fd-3m) and trigonal Se (space group P3_121).", "Magnetism: no moments survive from a start with parallel spins.", "Band gap (revPBE+D3): 1.51 eV, direct, at Γ."]}, "run_times": {"this_calculation": ["The learned potential PET-MAD, first guess at the structure, which DFT may not use (22 atoms): 19 s on 4 vCPUs (AMD EPYC).", "revPBE+D3 single point, 3 runs (22 atoms): from 33 s (18 k-points, spin-polarised) to 43 s (81 k-points) on 4 vCPUs (AMD EPYC), summing to 1.9 min.", "revPBE+D3 relaxation (22 atoms, 18 k-points, 9 steps): 21 s on 16 vCPUs (Intel Xeon).", "revPBE+D3 relaxation (22 atoms, 15 k-points, 6 steps): 26 s on 4 vCPUs (AMD EPYC).", "revPBE+D3 single point with band energies (22 atoms, 24 k-points, bands at 54 k-points): 17 s on 16 vCPUs (AMD EPYC).", "revPBE+D3 single point with band energies (22 atoms, 24 k-points, bands at 5 k-points): 19 s on 4 vCPUs (AMD EPYC).", "s-dftd3, D3 dispersion energies at several volumes (22 atoms): 1 s on 4 vCPUs (AMD EPYC).", "Together these used 22 vCPU-minutes."]}}